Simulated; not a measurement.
{"formula": "Tl4PaSe4", "space_group": "C2/m", "property": "magnetic ordering temperature, exchange couplings and magnons", "method": {"name": "r²SCAN linear response, with a classical Monte Carlo", "program": "The DFT code and UppASD 6.0.2", "known_error": "Our tests had too few crystals with such spins to give its error."}, "notes": ["These values belong to the calculated collinear order, which may well not be the real one, and another order would have others.", "The spins are turned slightly, with all the electrons free to relax, and the energy is mapped on E = −Σ J e·e over pairs of unit vectors, so a positive J favours parallel spins.", "The response is on a k-mesh of 60 points, with 192 empty bands and a smearing of 0.05 eV.", "The Curie–Weiss temperature is much rougher than an ordering temperature, and can have the wrong sign where couplings compete.", "With the same couplings, quantum spins S would have mean-field and Curie–Weiss temperatures (S + 1)/S times as large as these classical ones.", "The remaining notes are on the crystal's structure and ground state.", "Few compounds of Pa have been made, so a missing competing phase is likelier than usual.", "A partly filled 5f shell has several states in r²SCAN, and a calculation can end in one that is up to 0.1 eV per atom above the lowest, with another gap and another ranking of the magnetic orders.", "r²SCAN puts the filled 5f levels of protactinium too high and the empty ones too low, so the real gap may be much wider than r²SCAN's.", "The ground state's two gaps alone don't show whether spin–orbit coupling has inverted the bands.", "With spin–orbit coupling a gap in r²SCAN+rVV10 is usually too narrow, unless the bands are inverted, so it needn't be nearer the real one than the gap without.", "r²SCAN+rVV10 can choose the wrong magnetic order, or give one to a crystal that really has none."], "caution": "Some of these results are doubtful; see the notes after them.", "values": {"neel_temperature_K": null}, "structure": {"cell": {"a": 14.08, "b": 4.282, "c": 10.658, "beta": 120.97}, "sites": [["Tl", "4i", 0.187, 0, 0.7552], ["Tl", "4i", 0.4208, 0, 0.6], ["Pa", "2a", 0, 0, 0], ["Se", "4i", 0.1733, 0, 0.298], ["Se", "4i", 0.3901, 0, 0.0584]], "relaxed_in": "r²SCAN+rVV10", "starting_structure": "a calculated one from the Alexandria database"}, "ground_state": {"method": "r²SCAN+rVV10", "program": "dft", "energy_above_hull_meV_per_atom": 0, "magnetic_order": "antiferromagnetic"}, "notes_on_the_results": {"notes": ["Because of the f moments of Pa, none of the figures below is given as a value.", "In this calculation it is an insulator. Its spins are Pa 1.01 μB, with what they induce around them. Spin–orbit coupling is left out, and the functional describes the f moments of Pa badly, so what follows may be far from the truth.", "The chief couplings in meV, each with the first atom's number of such neighbours and how their spins lie: Pa–Pa −0.66 (2 at 4.28 Å, opposed), +0.09 (4 at 7.36 Å, half opposed), −0.14 (2 at 8.56 Å, parallel).", "All of one atom's couplings add up to: Pa +1.09 meV. In such a sum each counts as positive where it favours this order. The model fades them out between 7 and 14 Å, and each sum is of the faded ones, though the chief couplings are given whole. In the model, parallel spins lie 1.2 meV per spin above this order, with the structure held.", "Cooled in UppASD, the model ends in a spiral or canted state, 0.04 meV per spin below this order. That gain is 6.3% of the cooled state's energy. In that state the Pa–Pa pairs at 4.28 Å that are opposed in this order have a mean cosine of −0.89, and the Pa–Pa pairs at 7.36 Å that are opposed in this order have a mean cosine of +0.26.", "In a classical Monte Carlo (UppASD) the cooled state orders at 0.77 K, against 4.4 K in mean field. That state isn't the collinear order that was calculated. Couplings from small turns may not hold so far from the calculated order, so they suggest only that turning some spins would lower it. In one direction its order has next to no stiffness, since its layers or chains are hardly coupled or since couplings cancel, and a lone layer or chain of such spins never quite orders. So the Monte Carlo's figure is only an estimate: the temperature at which the order spreads across the finite sample that was simulated, or across one of its layers. Whether and where the real crystal orders would depend on its anisotropy and on quantum fluctuations, which are left out. The Curie–Weiss temperature is −4.8 K for these classical spins.", "In our tests this response put near neighbours' couplings up to about 4 meV too far in favour of the order that it started from. With couplings as weak as these, that can decide whether the order is stable, and raise its temperature and its magnons' energies and speeds.", "The remaining notes are on the crystal's structure and ground state.", "The ground state's moments on protactinium are the spins alone, without the orbital moments that spin–orbit coupling brings. The real moments on protactinium, and their order, may be quite different, or they may vanish."]}, "run_times": {"this_property": ["r²SCAN single point (18 atoms, 36 k-points, spin-polarised, light settings): 28 s on 16 vCPUs (Intel Xeon).", "r²SCAN single point with exchange couplings (18 atoms, 60 k-points, spin-polarised): 15 min on 32 vCPUs (Intel Xeon).", "UppASD, classical Heisenberg Monte Carlo temperature scan with the model's ground state (2 spins and 42 couplings per cell, supercells of some thousands of spins): 3.3 min on 16 vCPUs (AMD EPYC).", "Together these used 8.8 vCPU-hours."]}}